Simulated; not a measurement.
{"material": "amorphous Zn₀.₉Y₀.₁O₁.₀₅ on InAlAs₂", "family": "amorphous insulators on silicon, germanium and other cubic channels", "design": {"channel": "InAlAs2", "host": "Zn", "guest": "Y", "share": 0.1, "nitrogen": 0}, "what": "band alignment of amorphous Zn₀.₉Y₀.₁O₁.₀₅ and InAlAs₂(001), as the mean of 10 stacks", "method": "A stack is periodic, with two abrupt interfaces on InAlAs₂(001), and has no native oxide, interlayer, hydrogen or fixed charge. Both of the channel's faces end in Al and In. The insulator has just enough extra anions to take the electrons of the faces' cut bonds. The channel is an unstrained, ordered cell of eight atoms, and not a random alloy. The insulator was melted and quenched between the faces by the learned potential PET-MAD, with every mass set to 25 u, under restraints that keep the channel whole, its back bonds free of anions, the anions apart and the film unpolarised. Then r²SCAN relaxed it for up to about eight steps at one k-point, with the channel's inner planes held, and lined up the two sides by the potentials at their atoms. The insulator's edges are medians over 6 cells of the glass alone, which PET-MAD quenched and r²SCAN relaxed. They are from PBE0 with 1/ε∞ of exact exchange, in one snapshot of PET-MAD's zero-point and 300 K vibrations. The channel's edges are HSE06's at r²SCAN's lattice, with the valence edge raised as spin–orbit coupling raises r²SCAN's. The code is our DFT code, but for the channel's lattice and spin–orbit shift and the glass's ε∞, which are VASP's. The optical permittivity is from r²SCAN in VASP.", "check_against_measurements": {"summary": "This method failed its check, against internal photoemission from one group on 12 channels and photoemission from seven groups on silicon. Between channels, a change in the insulator's conduction edge over the channel's valence edge was 0.68 eV off (root mean square), where 0.5 was allowed and predicting no change gives 0.70. A change of insulator was 0.69 eV off for electrons, against 0.64, and 0.87 for holes, against 0.92. Without silica, both were about twice as far off as predicting no change. Against internal photoemission, the conduction edges of insulators other than silica lay 0.5 eV too low on silicon, on average, and 0.5 eV too high on germanium. Barriers for holes were 0.7 eV too high on average, and Al₂O₃'s and HfO₂'s on silicon 0.9 to 2.3 eV too high. Nine of the alloy channels weren't compared, SiGe among them. The channel's gap, which the barrier for electrons subtracts, is unchecked, as are the density, the permittivity and the bonds.", "properties": {}}, "caveats": ["The potential feels no long-range field, and it sets where the ions near the interface end up, and so the interface's dipole. Melting eight pairs again in r²SCAN moved their mean barriers by up to 0.7 eV, and the standard errors leave that out.", "A stack has a gap if r²SCAN gives it over 0.3 eV at its one k-point. The others are averaged in, and the mean is unsound if they are the majority.", "By our own rule, a cell is partly crystallised if its cations' strongest Bragg peak is over half a perfect crystal's. Glassy ones have 0.15 to 0.4 of it, and some lie between.", "The hybrid's gaps of these glasses can miss those of real films by about 2 eV either way. Silica's is 9.9 eV against a measured 8.9 (Afanas'ev and Stesmans, 2000)."], "percent_of_stacks_with_a_gap": 90.0, "channel_gap_ev": 1.361, "values": {"electron_barrier_ev": -0.605, "hole_barrier_ev": 2.457, "insulator_gap_ev": 3.213, "density_g_cm3": 5.391, "optical_permittivity": 4.165}, "standard_errors_of_sampling": {"electron_barrier_ev": 0.074, "hole_barrier_ev": 0.076, "insulator_gap_ev": 0.055, "density_g_cm3": 0.047, "optical_permittivity": 0.051}, "standard_deviation_between_stacks_ev": 0.217, "with_the_glass_edges_from": {"r2scan": {"electron_barrier_ev": -1.162, "hole_barrier_ev": 1.396}, "hse06": {"electron_barrier_ev": -0.826, "hole_barrier_ev": 2.252}, "dielectric_dependent_pbe0_at_rest": {"electron_barrier_ev": -0.538, "hole_barrier_ev": 2.569}}, "partly_crystallised_but_counted_with_the_rest": {"stacks": "0 of 10", "cells_of_the_glass": "0 of 6"}, "definitions": "The barrier for holes is the channel's valence edge less the insulator's, and that for electrons is the insulator's conduction edge less the channel's. By our own rule, the glass's valence edge passes over one filled level for every 20 anions, which in oxides usually puts it 0.2 to 0.7 eV under the highest, and with nitrogen can put it further. Its conduction edge passes over up to as many empty levels that are spread over fewer than ten atoms.", "run_times": ["r²SCAN and HSE06 on the channel's crystal in our DFT code (8 atoms): 322 s on 16 vCPUs (Intel Xeon).", "melt, quench and vibrations of the glass with PET-MAD, 6 runs (131 atoms): 2,338 to 2,551 s each on 4 vCPUs (AMD EPYC).", "r²SCAN relaxation of the glass in our DFT code, 6 runs (131 atoms): 335 to 768 s each on 16 vCPUs (Intel Xeon).", "levels of the glass in our DFT code, once with HSE06 and twice with dielectric-dependent PBE0, 6 runs (131 atoms): 613 to 1,417 s each on 16 vCPUs (AMD EPYC, Intel Xeon).", "melt and quench of the insulator on the channel with PET-MAD, 10 runs (295 atoms): 610 to 1,778 s each on 16 vCPUs (AMD EPYC, Intel Xeon).", "r²SCAN relaxation of the stack in our DFT code, 10 runs (295 atoms): 332 to 806 s each on 16 vCPUs (AMD EPYC, Intel Xeon)."]}